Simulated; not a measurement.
{"formula": "Hf2Rh2Al", "space_group": "Immm", "property": "Bader charges", "method": {"name": "r²SCAN, with Bader's analysis of the density", "program": "our DFT code", "known_error": "In our tests on over 100 crystals, our DFT code's and VASP's mean charges of an element differed by 0.01 e in the median, and by about 0.3 e at most, in perchlorates, where our DFT code's match a calculation with all the electrons."}, "notes": ["A Bader charge is not an oxidation state: in a salt it's usually smaller, and in an alloy it also counts how the atoms share the space.", "Our own script averages the atoms' charges, and gives any maximum of the density on a bond between two like atoms of a non-metal or metalloid to those atoms.", "Electrons between the atoms, as in an electride, count as an atom's unless the density has a maximum there.", "The values leave out spin–orbit coupling."], "structure": {"cell": {"a": 4.143, "b": 5.509, "c": 7.642}, "sites": [["Hf", "4i", 0, 0, 0.3005], ["Rh", "4g", 0, 0.2614, 0], ["Al", "2b", 0, 0.5, 0.5]], "relaxed_in": "r²SCAN", "starting_structure": "a calculated one from the Alexandria database"}, "values": {"mean_charges_e": {"Hf": 1.59, "Rh": -2.34, "Al": 1.51}, "mean_basin_volumes_Å3": {"Hf": 14.5, "Rh": 24.7, "Al": 8.9}}, "ground_state": {"method": "r²SCAN", "program": "our DFT code", "energy_above_hull_meV_per_atom": 79, "magnetic_order": "none"}, "run_times": {"this_property": ["Our DFT code, r²SCAN single point with Bader charges (5 atoms, 1,152 k-points): 18 s on 4 vCPUs (AMD EPYC)."]}}